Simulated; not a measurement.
{"step": "AlH3(N(CH3)3)* → AlH2(N(CH3)3)* + H*", "face": "Al₃Ta(110)", "about": "Part of a network of reactions for the thermal atomic layer deposition of Al3Ta on itself. The slab was cut from the crystal at rev-vdW-DF2's lattice (a = 3.846, c = 8.550 Å), and is 8.1 Å thick, with its lowest 57% of atoms held and Al outermost. In rev-vdW-DF2 it had the lowest surface energy of 23 endings of 9 low-index faces that aren't polar, each in its smallest cell, at chemical potentials midway between those of the film's equilibria with its two neighbouring solids. In rev-vdW-DF2's tests of this slab with Cl, CO and an adatom, a finer k-mesh than the energies' moved an energy of adsorption by up to 0.01 eV (0.7%), a wider cell (where the site was the same) by 0.01 eV (0.6%), and more held layers by 0.04 eV (2.3%), where the percentages are of those energies' mean size.", "method": "Plane-wave PAW DFT in our DFT code. rev-vdW-DF2 made the structures and vibrations, from starts that learned potentials proposed, and r²SCAN+rVV10, optB88-vdW and RPBE are single points on those structures. optB88-vdW is close kin to rev-vdW-DF2, so their agreement shows little, and RPBE has no dispersion, so it binds large fragments too weakly. A star marks what is adsorbed. Each fragment is alone in its cell on a clean face, where a film that grows is crowded and rough. Energies are electronic, with no zero-point energy unless they say so. The slab is Al66Ta18, with its lowest 48 atoms held, in a cell of 1.40 nm² by 27.5 Å, with a dipole correction. Its k-mesh is 2×2 shifted for structures and 3×3 for energies, which are extrapolated from a Gaussian smearing of 0.2 eV. Each energy had a search for lower electronic states. rev-vdW-DF2's also tested for a magnet, and the other methods have spin only where it found one. Wavenumbers are with the slab held still, so by the reduced mass the stretch of a bond to one of its atoms is too low, by up to about half where that atom is much the lighter. Reactants and products are each at their lowest found, and apart, from runs that aren't among those timed here. For a metal complex that any cycle doses, a whole silane, H2, O2, O3 and N2O, that is only among the forms in which it lands from the gas. Free molecules and solids were relaxed in rev-vdW-DF2 too, in cells and meshes of their own, and each method has one cutoff for them and the slab. Atoms count as bonded within 1.22 times the sum of their covalent radii plus 0.1 Å, and hollows of different stacking aren't told apart.", "search": "The learned potential PET-MAD began 18 scans and 40 guesses with the bonds half made, and refined the lowest, which it also tried at 24 other places. Another learned potential climbed from 32 copies of the lowest tops. DFT tried 4 of the lowest paths, and a lower one may exist. Moves between sites and conformers are taken to be faster than the step. One calculator jumped between all these structures, which is the likely cause of any warning on its trajectory's energy.", "known_errors": ["Against 15 barriers of small molecules on Ru, Rh, Ir and NiAl, derived from measurements (three are those of functionals that match molecular beams, one of them RPBE), the mean absolute error was 0.41 eV (46% of the mean size) in rev-vdW-DF2, 0.50 (55%) in r²SCAN+rVV10, 0.35 (39%) in optB88-vdW and 0.16 (18%) in RPBE. On average rev-vdW-DF2 put the 7 from the gas 0.56 eV (77%) too low, the 5 splittings on the surface 0.29 eV (31%) too low and the 3 recombinations 0.28 eV (22%) too high. In rev-vdW-DF2, 29 differences between them of over 0.2 eV (0.87 on average) were 58% off, and 86% had the right sign. So rev-vdW-DF2 missed our pass mark (0.2 eV and 25%, with differences under 50% off and 85% right in sign). RPBE met it. Trends between faces are barely tested. No measured case had a halogen, a precursor or a large ligand, or was on Mo or a silicide.", "In all 26 whole reactions that were checked against tabulated enthalpies (of metal halides, carbonyls and RuO₄), all four methods put the way from the gaseous precursor to the film too far uphill, by a mean 1.6 to 1.9 eV a molecule (47% to 57% of the mean size). Their spread doesn't show this error, and how it's shared among the steps is unknown.", "A random 162 steps were searched again on PET-MAD alone, about three times as hard and from another seed. In rev-vdW-DF2 its top was over 0.1 eV lower (about 14% of a typical barrier) in 24, and that much higher in 11. Only 10 of the lower ones were converged saddles that lead to the products, and those were at most 0.5 eV lower.", "As a test of the program alone, VASP made r²SCAN+rVV10 single points on the same structures for 1099 steps of smaller fragments without spin. Its barriers differed from our DFT code's by a mean 0.004 eV (0.6% of their mean size), and by at most 0.03."], "outcome": "The top is a saddle that was converged on DFT's forces, with a negative curvature along its mode. DFT relaxations from its two sides gave the structures before and after it. Those could stop at 0.05 eV/Å, so either may be a shelf and no true minimum. The saddle's mode hardly changes the reacting Al–H distance, so it's mainly another motion, such as a turn, a slide or an approach to the slab.", "top_above_the_reactants_eV": {"rev-vdW-DF2": 0.12, "r²SCAN+rVV10": 0.12, "optB88-vdW": 0.13, "RPBE": 0.14, "range": "0.02 eV, 16% of their mean size (0.01 eV without RPBE)"}, "top_above_the_free_molecule_eV": {"rev-vdW-DF2": -1.48, "r²SCAN+rVV10": -1.71, "optB88-vdW": -1.4, "RPBE": -0.62, "range": "1.09 eV, 84% of their mean size (0.31 eV without RPBE)", "signs": "agree"}, "reaction_energy_eV": {"rev-vdW-DF2": 0.34, "r²SCAN+rVV10": 0.35, "optB88-vdW": 0.36, "RPBE": 0.3, "range": "0.06 eV, 18% of their mean size (0.02 eV without RPBE)", "signs": "agree"}, "rates": {"about": "By transition-state theory, at kT/h over the highest in free energy of the top and the two sides, with no tunnelling, diffusion or count of equivalent paths. Where two fragments meet, a constant is per site, and is to be multiplied by both coverages. The adsorbate's atoms vibrate harmonically on a rigid slab, with imaginary modes and those under 50 cm⁻¹ raised to that, which understates the entropy of what is loosely bound.", "°C": [200, 300, 400], "forward": {"rev-vdW-DF2_zero_point_change_to_the_top_eV": -0.03, "rev-vdW-DF2_prefactor_over_the_top_at_300_°C_per_s": "5.1e+12", "log10_rate_constant_per_s": {"rev-vdW-DF2": [9.8, 10.5, 11.0], "r²SCAN+rVV10": [9.7, 10.4, 10.9], "optB88-vdW": [9.6, 10.3, 10.8], "RPBE": [10.2, 10.8, 11.3], "range": [0.6, 0.5, 0.5], "range_without_RPBE": [0.2, 0.2, 0.2]}}, "backward": "In every method its free energy only falls, so it's at the theory's ceiling of kT/h, about 1e13 per s.", "from_the_gas": {"about": "Of an ideal gas that is trapped at every collision, and then either leaves or takes this step, on 15 sites a nm².", "collisions_per_site_and_s_at_10_Pa": [8600.0, 7800.0, 7200.0], "log10_chance_per_collision": {"rev-vdW-DF2": [0.0, 0.0, 0.0], "r²SCAN+rVV10": [0.0, 0.0, 0.0], "optB88-vdW": [0.0, 0.0, 0.0], "RPBE": [-0.3, -0.8, -1.2], "range": [0.3, 0.8, 1.2], "range_without_RPBE": [0.0, 0.0, 0.0]}}}, "in_rev-vdW-DF2": {"apart": {"AlH3(N(CH3)3)*": "Al to 4 Al and 1 Ta; H to 1 Al (×3)", "AlH2(N(CH3)3)*": "Al to 2 Al and 1 Ta; H to 1 Al (×2)", "H*": "H to 2 Al"}, "along_the_path": {"before": {"eV_against_the_top_on_the_structures_mesh": -0.11, "parting_Al1–H15_Å": 2.03, "bonded": "Al to 4 Al and 1 Ta; H to 1 Al (×3)"}, "top": {"eV_against_the_top_on_the_structures_mesh": 0.0, "parting_Al1–H15_Å": 2.75, "bonded": "Al to 4 Al and 1 Ta; H to 1 Al (×3)"}, "after": {"eV_against_the_top_on_the_structures_mesh": -0.01, "parting_Al1–H15_Å": 2.83, "bonded": "Al to 3 Al and 1 Ta; H to 2 Al; H to 1 Al (×2)"}}, "at_the_top": {"bonds_to_the_slab_Å": {"Al1–Al(s)": [2.64, 2.67, 3.1, 3.17], "Al1–Ta(s)": [2.66], "H15–Al(s)": [1.7], "H16–Al(s)": [1.83], "H17–Al(s)": [1.87]}, "own_bonds_Å": {"Al1–N6": 2.09, "C2–N6": 1.49, "N6–C7": 1.49, "N6–C11": 1.49, "Al1–H16": 1.76, "Al1–H17": 1.73}, "bader_charge_e": -1.06, "bader_charges_e": {"Al1": 1.47, "C2": 0.29, "N6": -1.12, "C7": 0.26, "C11": 0.28}, "work_function_eV": {"clean": 4.01, "with_it": 2.95}, "d_band_centre_of_the_bonded_atoms_when_clean_eV": 0.47, "largest_move_of_a_slab_atom_Å": 0.17, "wavenumbers_cm-1": "94i 54 70 78 133 169 209 248 255 299 306 317 347 415 415 503 531 623 749 801 923 970 976 1033 1079 1083 1122 1212 1220 1223 1260 1299 1385 1389 1409 1420 1424 1428 1430 1446 1452 1458 2913 2921 2928 2986 2991 3017 3033 3049 3051", "structure_Å": "Al1 0.00 0.00 1.34; C2 -0.34 -0.70 4.17; H3 -0.34 -1.75 3.84; H4 -0.86 -0.61 5.14; H5 0.69 -0.35 4.27; N6 -1.05 0.13 3.15; C7 -2.45 -0.36 3.02; H8 -2.97 0.21 2.23; H9 -2.45 -1.42 2.76; H10 -2.98 -0.22 3.98; C11 -1.08 1.54 3.61; H12 -0.06 1.91 3.74; H13 -1.59 2.16 2.85; H14 -1.64 1.60 4.56; H15 -0.83 -2.62 1.40; H16 0.99 1.39 1.77; H17 1.05 -1.30 1.79; Ta(s) -0.47 -0.07 -1.27; Al(s) 0.91 -2.22 0.17; Al(s) -1.82 2.08 -0.06; Al(s) -1.83 -2.26 0.07; Al(s) 0.96 2.12 0.09"}}, "notes": ["In rev-vdW-DF2, r²SCAN+rVV10, optB88-vdW, RPBE the top lies below the reactants or the products, so the barrier is only the rise to the higher of those."], "notes_on_the_results": {"doubts": ["The minimum just after the top lies 0.21 eV below the products apart, so the way back from there is that much higher."]}, "run_times": ["a search for a fragment's poses with the learned potential PET-MAD (101 atoms): 1,610 s on 16 vCPUs (AMD EPYC).", "a search for a step's saddles with the learned potential PET-MAD (101 atoms): 925 s on 16 vCPUs (AMD EPYC).", "rev-vdW-DF2 search for a saddle and its ends in our DFT code, with the learned potential PET-MAD choosing the steps, 2 runs (101 atoms): 486 to 746 s each on 16 vCPUs (AMD EPYC, Intel Xeon).", "rev-vdW-DF2 relaxation of a slab in our DFT code (84 atoms): 35 s on 16 vCPUs (AMD EPYC).", "rev-vdW-DF2 single point on a slab in our DFT code, with a search for lower electronic states, 3 runs (84 to 101 atoms): 17 to 233 s each on 16 vCPUs (AMD EPYC).", "r²SCAN+rVV10 single point on a slab in our DFT code, with a search for lower electronic states, 2 runs (84 to 101 atoms): 101 to 151 s each on 16 vCPUs (AMD EPYC).", "optB88-vdW single point on a slab in our DFT code, with a search for lower electronic states, 2 runs (84 to 101 atoms): 38 to 224 s each on 16 vCPUs (AMD EPYC, Intel Xeon).", "RPBE single point on a slab in our DFT code, with a search for lower electronic states, 2 runs (84 to 101 atoms): 43 to 112 s each on 16 vCPUs (AMD EPYC, Intel Xeon).", "searches for saddles and their ends with a learned potential, and not DFT (101 atoms): 21 s on one shared H100.", "rev-vdW-DF2 force constants of an adsorbate by finite differences in our DFT code, 3 runs (101 atoms): 642 to 1,271 s each on 16 vCPUs (AMD EPYC, Intel Xeon)."]}